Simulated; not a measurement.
{"material": "amorphous SiO₂/largely crystalline HfO₂ with an oxide layer of 75% Ti and 25% In", "family": "dipole layers between amorphous silica and largely crystalline hafnia", "design": {"dopant": "In", "codopant": "Ti", "share": 75}, "added_cations_1e14_per_cm2": {"In": 1.81, "Ti": 5.44}, "method": "Learned potentials made this structure. NEP89 quenched the two films, and PET-MAD relaxed them, and then, with every mass set to 25 u, melted the middle of the stack at 5000 K, held it at 3200 K for 4.5 ps, cooled it to 1400 K in 9 ps and then to 100 K, and relaxed it. r²SCAN at 500 eV (PAW, Γ point, dipole correction) then relaxed it for up to 12 steps, towards 0.12 eV/Å. Atoms tagged 0 stayed where the potentials put them, and those tagged 2 moved as one body. The undoped stacks' and crystalline oxides' values were calculated beforehand in the DFT code, with the same PAW files. A threshold shift is the vacuum step of a blank, which is the same stack with a layer of HfO₂, less this stack's.", "check_against_measurements": "This method missed its check: for six elements, differences between mean shifts were 0.32 V off, where 0.25 was allowed and predicting no change gives 0.44. That supports a large change's direction, and not its size. The other quantities are unchecked. No measured shift was compared for In. Measured with Ti alone, in other stacks: about +0.25 V for 1 nm of its oxide (Maeng et al., Applied Physics Letters 96, 082905, 2010).", "limits": "There is no silicon channel, gate metal or fixed charge, and the layer was put at the interface by hand. The potentials have no explicit long-range electrostatics. PET-MAD's energies favour large dipoles more than r²SCAN's do, so it probably exaggerates differences between layers. The slab's free faces can set its gap. The melt's height is fixed by an assumed volume for each oxide, which the added thickness mostly repeats.", "note": "This is one small glass. Its step scatters from glass to glass by 0.6 to 1.2 V, depending on the layer, so only the mean of many is a prediction. A state's shares are as the DFT code divides it among the atoms, and another division would give other shares.", "zero_of_the_shifts": "The blank only adds HfO₂ to HfO₂, which should shift nothing, yet its vacuum step lies 0.26 ± 0.05 V from that of the stack with no layer, for an unknown cause. So the zero of these shifts is unsure by about that much, and those from the blank were mostly more negative than the measured ones. This layer's mean shift is negative from the blank and positive from the stack with no layer, so the calculation doesn't show which way it moves a threshold.", "threshold_shift_of_all_cells_V": {"mean": -0.133, "standard_error": 0.06, "cells": 127, "mean_from_the_stack_with_no_layer": 0.128}, "r2SCAN": {"vacuum_step_hafnia_less_silica_eV": -0.799, "slab_gap_eV": 3.014, "highest_filled_state_shares": {"Si": 0.0, "O": 0.95, "Hf": 0.05, "In": 0.0, "Ti": 0.0}, "lowest_empty_state_shares": {"Si": 0.01, "O": 0.25, "Hf": 0.02, "In": 0.08, "Ti": 0.65}, "threshold_shift_V": -1.042, "largest_force_left_eV_per_angstrom": 0.096, "dopants": {"In": {"effective_coordination_number": 4.52, "oxygen_bond_angstrom": 2.132, "share_of_its_oxygens_on_Si": 0.25, "share_of_its_oxygens_on_Hf": 0.62}, "Ti": {"effective_coordination_number": 4.18, "oxygen_bond_angstrom": 1.866, "share_of_its_oxygens_on_Si": 0.48, "share_of_its_oxygens_on_Hf": 0.38}}, "Si_O_Si_bridges": 40, "oxygens_on_one_Si": 16, "O_O_bonds": 0}, "structure_from_the_learned_potentials": {"cell_angstrom": [10.5, 10.5, 29.0], "elements": "Si O O O O Si Si O O O Si O Si O O Si Si O Si Si O O O O O O O Si O O Si O O O O O O O Si O Si Si O O Si O Si O O O O Si O O O O Si O O O Si O O Si O O Si O O Si Si Si O O O O Hf O O Hf Hf O O O O O Hf O O O O O Hf O O O Hf O O O O O O Hf O O Hf Hf Hf O O O O O Hf O O Hf Hf Hf O O Hf O O Hf O O O O Hf Hf O O Hf O Hf O Hf Hf O Hf Hf O In O O O O Ti O O In O O Ti O Ti O Ti O O Ti O O Ti O", "tags": "11111010010010001101010101001101001111001001101010010010000111100101101111211121121112111212112221221111212212122111111222222121212211222212222211111111111111111111111", "positions_angstrom": [[8.211, 7.645, 13.631], [0.099, 0.336, 16.436], [9.41, 0.293, 13.965], [9.245, 3.03, 18.365], [0.919, 5.1, 12.803], [1.683, 9.349, 5.886], [9.205, 6.827, 9.558], [3.358, 4.165, 8.482], [4.925, 0.256, 5.644], [8.51, 8.129, 10.106], [9.61, 0.079, 6.07], [5.833, 0.377, 8.11], [2.35, 5.445, 13.617], [0.012, 7.313, 8.762], [5.95, 8.423, 5.314], [5.747, 9.278, 8.38], [7.945, 1.657, 9.953], [5.405, 4.015, 15.613], [7.364, 8.308, 6.158], [5.86, 1.517, 12.083], [2.105, 6.207, 7.729], [1.718, 7.183, 11.447], [8.967, 1.576, 5.892], [1.492, 9.864, 13.972], [4.511, 8.769, 7.435], [5.364, 8.934, 9.872], [7.072, 8.589, 7.742], [4.584, 9.181, 5.841], [9.204, 2.089, 10.934], [3.341, 10.175, 11.355], [1.116, 0.447, 8.191], [6.517, 2.126, 10.667], [8.209, 4.13, 6.582], [3.106, 8.949, 5.163], [9.767, 5.955, 10.814], [7.234, 7.976, 19.926], [7.878, 0.023, 10.103], [5.893, 10.364, 11.931], [8.014, 2.541, 6.814], [8.266, 6.064, 8.483], [8.571, 9.404, 11.076], [0.682, 6.831, 7.358], [0.907, 7.991, 6.279], [3.626, 5.719, 16.514], [4.788, 9.4, 11.295], [1.533, 2.036, 8.176], [8.169, 1.985, 17.81], [8.243, 2.182, 8.386], [3.486, 5.673, 12.489], [2.145, 10.183, 7.198], [6.48, 2.259, 6.407], [2.387, 0.827, 10.699], [10.131, 0.107, 7.628], [10.202, 5.732, 6.702], [6.91, 0.009, 14.988], [7.892, 6.78, 5.989], [8.597, 5.654, 6.933], [3.987, 2.076, 7.216], [8.492, 9.428, 5.751], [1.538, 4.979, 10.111], [3.829, 4.278, 15.768], [3.698, 6.436, 9.899], [2.895, 4.194, 14.455], [5.31, 1.259, 6.848], [0.48, 10.253, 5.192], [3.337, 1.862, 9.873], [3.064, 2.584, 8.414], [1.383, 0.013, 9.712], [4.38, 7.993, 11.976], [2.675, 5.5, 9.049], [3.353, 6.885, 11.427], [0.794, 5.819, 11.29], [2.187, 0.545, 17.914], [4.945, 8.266, 19.014], [1.938, 9.387, 22.023], [4.363, 1.797, 12.607], [7.054, 9.503, 18.624], [8.738, 6.186, 13.263], [8.936, 9.387, 22.022], [3.784, 9.594, 18.158], [1.653, 6.918, 19.812], [3.688, 9.06, 23.836], [9.927, 10.133, 11.569], [9.198, 8.179, 14.876], [0.443, 0.241, 19.928], [1.933, 1.414, 21.822], [0.011, 4.492, 18.028], [0.145, 5.476, 20.125], [3.568, 5.818, 20.092], [5.437, 4.135, 22.022], [3.764, 2.782, 19.774], [8.938, 4.139, 22.025], [5.671, 6.459, 19.581], [6.957, 1.952, 13.208], [3.686, 1.368, 23.776], [0.186, 6.62, 23.786], [3.688, 10.5, 22.305], [1.722, 5.846, 18.061], [7.187, 6.619, 23.781], [1.938, 4.138, 22.02], [0.867, 8.365, 16.46], [6.884, 0.248, 20.219], [0.314, 3.898, 16.109], [3.264, 4.374, 18.585], [0.19, 3.809, 23.835], [9.311, 6.068, 17.88], [5.437, 7.914, 23.412], [0.186, 0.002, 22.306], [8.066, 7.224, 16.523], [7.186, 3.809, 23.837], [1.444, 3.182, 18.773], [0.186, 9.062, 23.835], [8.935, 1.415, 21.825], [5.214, 4.667, 18.485], [6.691, 4.328, 17.045], [2.131, 8.506, 18.666], [3.228, 3.23, 16.864], [5.436, 1.556, 19.693], [8.88, 6.868, 19.726], [8.936, 7.915, 23.413], [8.938, 6.666, 21.828], [3.688, 6.618, 23.784], [5.436, 2.663, 23.411], [5.434, 1.414, 21.826], [0.186, 1.368, 23.778], [2.031, 1.488, 19.732], [7.185, 9.06, 23.836], [8.884, 8.51, 17.979], [5.435, 6.662, 21.828], [6.706, 6.304, 17.686], [8.937, 2.663, 23.411], [1.936, 7.916, 23.416], [8.451, 0.449, 18.076], [7.331, 5.45, 20.214], [0.187, 5.254, 22.313], [5.438, 9.385, 22.02], [3.688, 5.252, 22.311], [7.188, 1.367, 23.783], [0.267, 9.555, 18.256], [7.188, 5.25, 22.31], [1.936, 6.666, 21.831], [1.937, 2.663, 23.408], [7.188, 0.001, 22.308], [3.687, 3.809, 23.836], [9.481, 4.582, 14.364], [2.662, 1.541, 14.888], [3.737, 8.532, 16.382], [4.371, 9.879, 14.199], [5.399, 0.328, 18.063], [8.031, 1.426, 14.544], [0.014, 8.097, 19.859], [6.758, 2.62, 18.434], [1.429, 2.041, 16.41], [7.904, 2.412, 16.216], [8.077, 5.24, 15.803], [3.138, 0.564, 13.579], [2.07, 6.703, 14.603], [5.798, 9.146, 15.127], [9.502, 2.656, 13.686], [10.136, 1.3, 12.323], [6.56, 8.704, 16.793], [1.534, 1.416, 11.97], [2.432, 7.272, 16.325], [7.982, 8.718, 12.447], [6.78, 7.64, 14.489], [0.138, 9.607, 15.015], [3.698, 0.22, 20.105]]}, "structure_after_r2SCAN": {"cell_angstrom": [10.5, 10.5, 29.0], "elements": "Si O O O O Si Si O O O Si O Si O O Si Si O Si Si O O O O O O O Si O O Si O O O O O O O Si O Si Si O O Si O Si O O O O Si O O O O Si O O O Si O O Si O O Si O O Si Si Si O O O O Hf O O Hf Hf O O O O O Hf O O O O O Hf O O O Hf O O O O O O Hf O O Hf Hf Hf O O O O O Hf O O Hf Hf Hf O O Hf O O Hf O O O O Hf Hf O O Hf O Hf O Hf Hf O Hf Hf O In O O O O Ti O O In O O Ti O Ti O Ti O O Ti O O Ti O", "tags": "11111010010010001101010101001101001111001001101010010010000111100101101111211121121112111212112221221111212212122111111222222121212211222212222211111111111111111111111", "positions_angstrom": [[8.275, 7.818, 13.607], [-0.025, 0.639, 16.332], [9.494, 0.514, 13.813], [9.109, 3.385, 18.3], [0.9, 5.161, 12.767], [1.683, 9.349, 5.886], [9.194, 6.844, 9.551], [3.358, 4.165, 8.482], [4.925, 0.256, 5.644], [8.522, 8.167, 10.085], [9.61, 0.079, 6.07], [5.833, 0.377, 8.11], [2.272, 5.568, 13.624], [0.012, 7.313, 8.762], [5.95, 8.423, 5.314], [5.747, 9.278, 8.38], [7.913, 1.695, 9.946], [5.35, 4.279, 15.614], [7.364, 8.308, 6.158], [5.841, 1.618, 12.087], [2.105, 6.207, 7.729], [1.696, 7.236, 11.389], [8.967, 1.576, 5.892], [1.532, 9.987, 13.994], [4.511, 8.769, 7.435], [5.396, 9.0, 9.897], [7.072, 8.589, 7.742], [4.584, 9.181, 5.841], [9.153, 2.152, 10.927], [3.362, 10.229, 11.376], [1.116, 0.447, 8.191], [6.472, 2.142, 10.63], [8.209, 4.13, 6.582], [3.106, 8.949, 5.163], [9.746, 5.965, 10.798], [7.059, 8.35, 19.9], [7.865, 0.063, 10.078], [5.876, 10.439, 12.019], [8.014, 2.541, 6.814], [8.266, 6.064, 8.483], [8.621, 9.468, 11.016], [0.682, 6.831, 7.358], [0.907, 7.991, 6.279], [3.469, 5.858, 16.537], [4.808, 9.468, 11.315], [1.533, 2.036, 8.176], [8.069, 2.298, 17.736], [8.243, 2.182, 8.386], [3.451, 5.796, 12.539], [2.145, 10.183, 7.198], [6.48, 2.259, 6.407], [2.414, 0.85, 10.684], [10.131, 0.107, 7.628], [10.202, 5.732, 6.702], [7.202, 0.204, 14.869], [7.892, 6.78, 5.989], [8.597, 5.654, 6.933], [3.987, 2.076, 7.216], [8.492, 9.428, 5.751], [1.525, 4.997, 10.1], [3.765, 4.444, 15.771], [3.695, 6.441, 9.91], [2.833, 4.329, 14.465], [5.31, 1.259, 6.848], [0.48, 10.253, 5.192], [3.371, 1.869, 9.856], [3.064, 2.584, 8.414], [1.43, 0.011, 9.7], [4.369, 8.06, 11.976], [2.675, 5.5, 9.049], [3.335, 6.952, 11.42], [0.779, 5.86, 11.264], [2.015, 0.921, 17.866], [4.817, 8.643, 18.932], [1.789, 9.79, 21.969], [4.334, 1.908, 12.57], [6.864, 9.847, 18.577], [8.814, 6.37, 13.24], [8.787, 9.79, 21.968], [3.606, 9.914, 18.051], [1.505, 7.339, 19.776], [3.539, 9.464, 23.782], [9.995, 10.2, 11.449], [9.234, 8.395, 14.837], [0.284, 0.669, 19.893], [1.784, 1.818, 21.768], [-0.121, 4.844, 18.041], [0.0, 5.87, 20.066], [3.414, 6.206, 20.018], [5.288, 4.539, 21.968], [3.646, 3.166, 19.718], [8.789, 4.542, 21.971], [5.522, 6.84, 19.547], [6.922, 2.163, 13.175], [3.538, 1.771, 23.722], [0.037, 7.023, 23.732], [3.54, 10.903, 22.251], [1.58, 6.289, 17.996], [7.038, 7.022, 23.727], [1.789, 4.542, 21.966], [0.71, 8.642, 16.531], [6.735, 0.616, 20.146], [0.27, 4.233, 16.121], [3.156, 4.759, 18.506], [0.041, 4.212, 23.781], [9.197, 6.423, 17.846], [5.288, 8.318, 23.358], [0.037, 0.405, 22.252], [7.964, 7.533, 16.485], [7.037, 4.212, 23.783], [1.342, 3.619, 18.788], [0.037, 9.466, 23.781], [8.786, 1.818, 21.771], [5.124, 5.014, 18.482], [6.6, 4.673, 17.057], [1.97, 9.019, 18.833], [3.19, 3.394, 16.879], [5.274, 1.906, 19.625], [8.716, 7.249, 19.674], [8.787, 8.318, 23.358], [8.789, 7.07, 21.774], [3.539, 7.022, 23.73], [5.287, 3.067, 23.357], [5.286, 1.817, 21.771], [0.038, 1.772, 23.724], [1.92, 1.876, 19.688], [7.036, 9.463, 23.782], [8.682, 8.843, 17.945], [5.286, 7.065, 21.774], [6.588, 6.675, 17.636], [8.788, 3.067, 23.357], [1.787, 8.319, 23.361], [8.363, 0.772, 18.056], [7.189, 5.825, 20.154], [0.038, 5.657, 22.258], [5.289, 9.789, 21.965], [3.539, 5.656, 22.256], [7.039, 1.771, 23.728], [0.07, 9.957, 18.276], [7.039, 5.654, 22.256], [1.787, 7.07, 21.777], [1.788, 3.067, 23.353], [7.039, 0.405, 22.254], [3.538, 4.213, 23.781], [9.458, 4.812, 14.42], [2.517, 1.784, 14.794], [3.416, 8.661, 16.464], [4.386, 10.19, 14.386], [5.222, 0.666, 18.001], [8.138, 1.769, 14.447], [-0.173, 8.485, 19.815], [6.643, 2.918, 18.326], [1.332, 2.344, 16.341], [7.878, 2.674, 16.128], [8.013, 5.522, 15.806], [3.108, 0.738, 13.598], [1.88, 6.809, 14.587], [5.978, 9.48, 14.966], [9.52, 2.894, 13.678], [10.173, 1.35, 12.244], [6.396, 9.054, 16.684], [1.564, 1.484, 11.925], [2.179, 7.419, 16.325], [8.027, 8.867, 12.41], [6.851, 7.828, 14.466], [0.13, 9.82, 15.012], [3.565, 0.613, 20.051]]}, "run_times": ["melt and quench of 2 cells with the learned potential PET-MAD, 64 runs (167 atoms): 2,274 to 6,223 s each on 4 vCPUs (AMD EPYC, Intel Xeon).", "r²SCAN relaxation, 128 runs (167 atoms): 106 to 886 s each on 16 vCPUs (AMD EPYC, Intel Xeon).", "HSE06 single point, 4 runs (167 atoms): 436 to 831 s each on 16 vCPUs (AMD EPYC, Intel Xeon)."]}